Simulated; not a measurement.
{"formula": "Cu2Al", "space_group": "I4/mmm", "property": "relaxed structure and formation energy", "method": {"name": "r²SCAN", "program": "dft", "known_error": "On alloys and other crystals with few anions or none in our tests, it missed measured formation enthalpies by 0.05 eV per atom and volumes by 1.5% on average. Its competing phases and elements may have used any of our builds. Put on one zero, their energies agreed within 0.13 meV per atom in nine of ten, but about one magnetic run in fifty ended in another state."}, "notes": ["A learned potential took the relaxation's first steps, and DFT finished it. No distortion of lower symmetry was looked for, except any that an order of spins or orbitals brings, so the crystal may be unstable against one.", "The hull is built from a list of measured and predicted phases of these elements, in the same method. Most of those were relaxed by a learned potential and then loosely by DFT, which in a few left the potential's cell as it was.", "In our tests the cohesive energies of 22 transition metals missed by 0.4 eV per atom on average, and a compound carries its elements' errors in proportion.", "The states at the Fermi level are averaged over about 0.1 eV.", "The formation energy is relative to fcc Cu and fcc Al."], "values": {"formation_energy_eV_per_atom": -0.22, "energy_above_hull_meV_per_atom": 12, "cohesive_energy_eV_per_atom": 4.01, "band_gap_eV": 0.0, "states_at_fermi_level_per_eV_per_atom": 0.22, "unenhanced_sommerfeld_coefficient_mJ_per_K2_per_mol_of_atoms": 0.51, "density_g_per_cm3": 6.93, "volume_Å3_per_atom": 12.3, "magnetic_order": "none", "dimensions_of_bonding": 3, "is_polar": false, "nearest_neighbours_Å": {"Cu–Cu": 2.52, "Cu–Al": 2.53}, "neighbours": {"Cu": "5 Cu (4 at 2.52 and 1 at 2.73 Å) and 5 Al (4 at 2.53 and 1 at 2.72 Å)", "Al": "10 Cu (8 at 2.53 and 2 at 2.72 Å)"}, "shortest_distances_of_other_pairs_Å": {"Al–Al": 3.01}, "lowest_mixture_of_other_formulas": [{"formula": "Cu9Al4", "space_group": "P-43m", "share_of_atoms": 0.867, "formation_energy_eV_per_atom": -0.23, "structure_is_from": "the Materials Project"}, {"formula": "CuAl", "space_group": "C2/m", "share_of_atoms": 0.133, "formation_energy_eV_per_atom": -0.238, "structure_is_from": "the Materials Project"}], "energy_above_that_mixture_meV_per_atom": 12}, "measured": ["Measured on Cu2Al (phase not stated): formation enthalpy -16.5 kcal/mol (298 K).", "Measured on Cu2Al (phase not stated): formation enthalpy -16.5 kcal/mol, or -0.239 eV/atom (298 K).", "Measured on AlCu2 (γ): formation enthalpy -68.9 kJ/mol, or -0.238 eV/atom."], "structure": {"cell": {"a": 3.005, "c": 8.171}, "sites": [["Cu", "4e", 0, 0, 0.3327], ["Al", "2a", 0, 0, 0]], "relaxed_in": "r²SCAN", "before_relaxation": {"source": "a calculated one from the Alexandria database", "space_group": "I4/mmm", "cell": {"a": 3.061, "c": 8.163}, "sites": [["Cu", "4e", 0, 0, 0.3331], ["Al", "2a", 0, 0, 0]]}}, "notes_on_the_results": {"notes": ["Another structure of this formula, one built by analogy with a form of Ag₂Al, in space group Cmcm, lies 4 meV per atom below the crystal, which counts as a tie, and has nearly the same volume.", "The relaxed crystal is itself among the listed phases, one built by analogy with a form of Au₂Al.", "No lower state came from starting with parallel spins."]}, "run_times": {"relaxation_and_ground_state": ["The learned potential PET-MAD, first guess at the structure, which DFT may not use (3 atoms): 17 s on 4 vCPUs (AMD EPYC).", "r²SCAN single point, 4 runs (3 atoms): from 4 s (864 k-points, light settings) to 6 s (864 k-points, spin-polarised, light settings) on 4 vCPUs (AMD EPYC), summing to 21 s.", "r²SCAN relaxation (3 atoms, 972 k-points, 5 steps): 8 s on 4 vCPUs (AMD EPYC).", "r²SCAN relaxation (3 atoms, 6,561 k-points, 6 steps): 9 s on 16 vCPUs (AMD EPYC).", "r²SCAN single point with band energies (3 atoms, 1,200 k-points, bands at 545 k-points): 8 s on 4 vCPUs (AMD EPYC).", "Together these used 6.0 vCPU-minutes."]}}